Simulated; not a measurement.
{"fragment": "Cl", "formula": "Cl", "covered_by": "CH3*, 6 in the cell, or 4.1 a nm²", "face": "θ-CuAl₂(001)", "about": "Part of a network of reactions for the thermal atomic layer deposition of CuAl2 on itself. The slab was cut from the crystal at rev-vdW-DF2's lattice (a = 6.044, c = 4.870 Å), and is 7.1 Å thick, with its lowest 55% of atoms held and Al outermost. In rev-vdW-DF2 it had the lowest surface energy of 29 endings of 9 low-index faces that aren't polar, each in its smallest cell, at chemical potentials midway between those of the film's equilibria with its two neighbouring solids. In rev-vdW-DF2's tests of this slab with Cl, CO and an adatom, a finer k-mesh than the energies' moved an energy of adsorption by up to 0.07 eV (5.8%), a wider cell (where the site was the same) by 0.02 eV (1.8%), and more held layers by 0.10 eV (8.0%), where the percentages are of those energies' mean size. The film is taken to be this form of the crystal, though it may grow in another, or be amorphous.", "method": "Plane-wave PAW DFT in our DFT code. rev-vdW-DF2 made the structures and vibrations, from starts that learned potentials proposed, and r²SCAN+rVV10, optB88-vdW and RPBE are single points on those structures. optB88-vdW is close kin to rev-vdW-DF2, so their agreement shows little. RPBE has no dispersion, so it binds large fragments too weakly, to the slab and to each other. A star marks what is adsorbed. Energies are electronic, with no zero-point energy unless they say so. PET-MAD ran with D3 dispersion. The slab is Al64Cu24, with its lowest 48 atoms held, in a cell of 1.46 nm² by 22.5 Å, with a dipole correction. Its k-mesh is 3×3 for structures and 3×3 for energies, which are extrapolated from a Gaussian smearing of 0.2 eV. Each energy had a search for lower electronic states. rev-vdW-DF2's also tested for a magnet, and the other methods have spin only where it found one. In a bond or a structure the slab's atoms are marked (s) and the layer's (l), and z is from the slab's highest atom under the layer alone. Atoms count as bonded within 1.22 times the sum of their covalent radii plus 0.1 Å, and hollows of different stacking aren't told apart. Wavenumbers are with the slab held still, so by the reduced mass the stretch of a bond to one of its atoms is too low, by up to about half where that atom is much the lighter. The layer is held still too, so the stretch of a heavy atom's bond to one of its light atoms can be several times too low. The layer's copies are spectators, and whatever the equation names is added to them. Every structure has that same count, which stay whole on the slab but are arranged anew, and its energy is taken against the layer alone, as its own search arranged it, which needn't be the lowest way. What is added can squeeze the spectators into the rest of a small cell, which can cost more than on a wide face at this coverage. Only a metal atom that is added, bare or in a complex, may bond to spectators, and not if one of its ligands is their like. Any other bond to one counts as another species, and so as another step. Whether such a layer would form, or last at a process's temperature, isn't tested here.", "the_layer_alone_in_rev-vdW-DF2": {"copies_by_their_bonds": {"C to 1 Al": 6}, "it_rebuilds_the_face": "It moves atoms of the slab by up to about 0.8 Å."}, "known_errors": ["Against 9 binding energies of H, O and small molecules on Ru, Rh and Ir, derived from measurements, the mean absolute error was 0.33 eV (29% of the mean size) in rev-vdW-DF2, 0.49 (43%) in r²SCAN+rVV10, 0.33 (29%) in optB88-vdW and 0.29 (25%) in RPBE. In rev-vdW-DF2, all of them were too strong. RPBE's error is mostly that of NH₃ and two alkanes, which it binds too weakly or not at all. In rev-vdW-DF2, 7 differences between them of over 0.2 eV (0.61 on average) were 25% off, and 100% had the right sign. So rev-vdW-DF2 missed our pass mark (0.2 eV and 25%, with differences under 50% off and 85% right in sign). Trends between faces are barely tested. No measured case had a halogen, a precursor or a large ligand, or was on Mo or a compound.", "That check is of clean faces. Among spectators only two values were checked, water's binding among O on Ru and CO's barrier to burning among O on Rh (with 0.44 of a layer, against the measured 0.5), and the mean absolute error was 0.18 eV (20% of the mean size) in rev-vdW-DF2, 0.33 (37%) in r²SCAN+rVV10, 0.18 (21%) in optB88-vdW and 0.27 (30%) in RPBE. These are too few for a pass.", "A lower arrangement may exist. A fragment that is no step's reactant has seldom had such a start.", "Of 161 random states and tops on covered faces, a search twice as long from another seed found one lower by over 0.1 eV for 29 (18%), by 1.12 eV at most, and only a higher one for 25. It found one for 1 of the 2 that had none.", "In 14 random cases with no spin in the narrower cells, VASP's r²SCAN+rVV10 gave the saddles' heights over their two ends within 0.008 eV of this program's on average (1.0% of their mean size), and 0.04 eV at worst."], "search": "The learned potential PET-MAD relaxed 64 starts, and then 32 changes to the lowest. Another learned potential relaxed the lowest again. DFT relaxed 5 of the proposed structures.", "reaction": "Cl(g) → Cl*", "its_energy_eV": {"covered": {"rev-vdW-DF2": -3.92, "r²SCAN+rVV10": -4.1, "optB88-vdW": -3.93, "RPBE": -3.55, "range": "0.55 eV, 14% of their mean size (0.18 eV without RPBE)", "signs": "agree"}, "clean": {"rev-vdW-DF2": -3.9, "r²SCAN+rVV10": -3.91, "optB88-vdW": -3.94, "RPBE": -3.58}}, "rise_from_the_clean_face_eV": {"rev-vdW-DF2": -0.02, "r²SCAN+rVV10": -0.19, "optB88-vdW": 0.01, "RPBE": 0.03, "range": "0.22 eV, of values near zero (0.20 eV without RPBE)", "signs": "too near zero to tell"}, "in_rev-vdW-DF2": {"bonded": "Cl to 2 Al", "bonded_on_the_clean_face": "Cl to 1 Al", "bonds_to_the_slab_Å": {"Cl1–Al(s)": [2.37, 2.37]}, "bader_charge_e": -0.89, "work_function_eV": {"the_layer_alone": 4.43, "with_it": 4.45}, "wavenumbers_cm-1": "86 121 215", "to_the_nearest_spectators_Å": ["Cl1–H(l) 3.93", "Cl1–H(l) 3.94", "Cl1–H(l) 4.18"], "structure_Å": "Cl1 0.00 0.00 1.25; Al(s) -1.13 -1.13 -0.51; Al(s) 1.13 1.13 -0.51; H(l) -0.99 -3.64 2.36; H(l) 0.99 3.65 2.36; H(l) -3.80 1.41 2.28"}, "notes_on_the_results": {"doubts": ["Cl*, with the layer, moves an atom of the slab by about 0.81 Å, so it doesn't simply lie on the face as that was cut."]}, "run_times": ["a search for a fragment's layers with the learned potential PET-MAD (168 atoms): 4,429 s on 16 vCPUs (AMD EPYC).", "anneals by molecular dynamics, and relaxations with a learned potential, and not DFT (112 atoms): 101 s on one shared H100.", "relaxations with a learned potential, and not DFT, 2 runs (112 to 113 atoms): 1 s each on one shared H100.", "rev-vdW-DF2 relaxation of a slab in our DFT code, 10 runs (112 to 113 atoms): 94 to 533 s each on 16 vCPUs (AMD EPYC, Intel Xeon).", "rev-vdW-DF2 single point on a slab in our DFT code, with a search for lower electronic states, 4 runs (112 to 113 atoms): 40 to 420 s each on 16 vCPUs (AMD EPYC, Intel Xeon).", "a search for a fragment's poses with the learned potential PET-MAD (89 atoms): 58 s on 16 vCPUs (AMD EPYC).", "a search for a fragment's poses among spectators with the learned potential PET-MAD (113 atoms): 430 s on 16 vCPUs (AMD EPYC).", "r²SCAN+rVV10 single point on a slab in our DFT code, with a search for lower electronic states, 2 runs (112 to 113 atoms): 110 to 148 s each on 16 vCPUs (AMD EPYC).", "optB88-vdW single point on a slab in our DFT code, with a search for lower electronic states, 2 runs (112 to 113 atoms): 34 to 115 s each on 16 vCPUs (AMD EPYC, Intel Xeon).", "RPBE single point on a slab in our DFT code, with a search for lower electronic states, 2 runs (112 to 113 atoms): 30 to 39 s each on 16 vCPUs (AMD EPYC).", "rev-vdW-DF2 force constants of an adsorbate by finite differences in our DFT code (113 atoms): 169 s on 16 vCPUs (Intel Xeon)."]}